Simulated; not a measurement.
{"material": "amorphous Ge₁₆Se₅₇S₂₇", "family": "infrared chalcogenide glasses", "design": {"base": "Se", "second": "S", "second_percent": 27, "third": "Ge", "third_percent": 16, "fourth": null, "fourth_percent": 0}, "nominal_atomic_percent": {"Ge": 16.0, "S": 27.0, "Se": 57.0}, "method": "One cell of this glass, which learned potentials quenched from the melt and DFT then relaxed. One cell's values scatter about the glass's. The melts were cooled under a load, which was chosen to bring six trial glasses near their measured densities. So fast a quench leaves more disorder than a real glass has, and the composition may really crystallise or unmix. VASP then calculated the cells in r²SCAN+rVV10 at one k-point, without spin. A cell counts as relaxed if no force is over 0.15 eV/Å. A learned potential proposes how the ions follow a strain or a field, and directions in which it slides are pinned. That can leave one cell's modulus a fifth too high. The moduli are Voigt's averages, an upper bound. Neighbours are counted within 0.4 Å of the sum of their covalent radii but not across four-membered rings, and their means are over the atoms. The mean bond length averages each kind of bond's median. The formation energy is from the elements' crystals and molecules, whose runs had their own cutoff and k-meshes, with no correction. The electrons' responses are plain r²SCAN's. The spectrum is of independent electrons on a finer mesh, with the empty bands raised by HSE06's shift. Tauc's line is fitted where α is 100,000 to 400,000 per cm. The index is at 1550 nm, from that spectrum alone. The index leaves out the defects' absorption, below the Tauc gap or under 0.25 eV in r²SCAN. A nearly gapless cell's index can be a fifth from the others'.", "check_against_measurements": {"summary": "Against measurements on chalcogenide films and glasses, this method's mean error, and its root-mean-square error in a change, were: density 3% low and 4% (32 cases, and 1 with no value); Young's modulus 14% low and 20% (32 cases); index 7% high and 11% (18 cases); dielectric constant κ 4% high and 24% (8 cases, and 2 with no value); Tauc gap 22% low and 29% (27 cases). Over amorphous materials of all sorts, they were 1% high and 2% for 50 bond lengths, and 1% high and 13% for 53 coordination numbers. Between like materials the Tauc gap did no better than predicting no change. There were too few cases to judge dielectric constant κ. No formation energy or thermal conductivity was compared.", "properties": {"density": {"bar": "met", "least_change_taken_as_resolved": "10%"}, "Young's modulus": {"bar": "missed, with an error in a change of 20%, against a bar of 13% and 44% for predicting no change", "least_change_taken_as_resolved": "22%"}, "refractive index": {"bar": "missed, with an error in a change of 11%, against a bar of 3.5% and 22% for predicting no change", "least_change_taken_as_resolved": "13%"}, "mean bond length": {"bar": "missed, with an error in a change of 2.7% among films, against a bar of 2% and 22% for predicting no change", "least_change_taken_as_resolved": "4%"}, "mean coordination number": {"bar": "missed, with an error in a change of 13% (15% among films), against a bar of 10% and 69% for predicting no change", "least_change_taken_as_resolved": "17%"}}, "failed": {"Tauc gap, between like materials": "an error in a change of 29%, against a bar of 9% and 24% for predicting no change"}}, "atoms_in_the_cell": {"Ge": 16, "S": 27, "Se": 57}, "density_g_per_cm3": 3.651, "youngs_modulus_gpa": 12.615, "mean_coordination": 2.32, "mean_bond_length_angstrom": 2.307, "formation_energy_ev_per_atom": -0.068, "static_dielectric_constant": 6.764, "refractive_index": 2.36, "tauc_gap_ev": 1.784, "bulk_modulus_gpa": 10.337, "shear_modulus_gpa": 4.865, "electronic_dielectric_constant": 5.614, "hse06_gap_between_levels_at_gamma_ev": 2.005, "failures": [], "structure_from_the_learned_potential": {"cubic_cell_side_angstrom": 14.432, "positions_angstrom": {"Ge": [[8.282, 1.398, 3.358], [7.346, 5.986, 0.895], [3.081, 11.974, 6.148], [11.255, 2.525, 11.425], [6.431, 8.006, 3.409], [5.182, 9.785, 5.84], [3.964, 6.56, 1.413], [6.859, 12.956, 12.739], [5.446, 0.102, 0.911], [0.753, 14.038, 4.515], [1.726, 0.044, 1.114], [12.408, 9.077, 8.854], [11.597, 10.513, 1.199], [0.278, 11.688, 0.12], [9.459, 5.23, 12.553], [8.326, 14.367, 6.401]], "S": [[5.488, 4.931, 1.596], [2.32, 3.057, 7.05], [12.454, 12.451, 4.761], [6.948, 9.865, 4.467], [8.661, 3.597, 3.821], [9.063, 12.304, 5.994], [7.035, 7.533, 13.732], [11.073, 0.965, 9.85], [6.875, 0.369, 4.741], [10.052, 1.399, 6.285], [8.284, 7.09, 2.612], [9.231, 8.079, 8.203], [5.654, 9.852, 12.017], [14.399, 11.931, 4.332], [10.572, 8.046, 9.748], [1.975, 12.297, 1.45], [5.443, 1.139, 7.822], [3.449, 4.712, 7.429], [12.707, 6.106, 5.359], [5.271, 6.63, 4.812], [12.593, 13.252, 6.626], [9.47, 3.747, 10.905], [11.262, 7.204, 0.199], [12.205, 9.362, 6.638], [14.194, 4.183, 2.584], [13.256, 9.363, 2.15], [5.299, 0.051, 13.109]], "Se": [[1.723, 4.804, 13.735], [13.756, 8.024, 5.804], [0.114, 0.877, 2.63], [10.394, 0.351, 3.107], [3.042, 10.008, 4.819], [9.711, 11.612, 11.613], [13.462, 3.512, 11.271], [11.673, 6.127, 12.782], [11.155, 1.537, 13.616], [13.194, 0.309, 9.849], [8.002, 9.884, 8.549], [7.153, 11.514, 0.21], [12.991, 2.648, 0.06], [0.143, 7.692, 11.338], [5.476, 12.288, 1.669], [8.839, 4.301, 0.219], [3.345, 13.821, 10.213], [0.356, 6.296, 2.016], [10.598, 9.211, 13.884], [7.298, 0.052, 8.537], [7.673, 3.944, 5.722], [14.291, 7.636, 9.043], [1.585, 14.029, 8.638], [13.781, 0.686, 6.16], [3.62, 1.363, 1.687], [5.217, 11.702, 7.189], [6.219, 11.686, 10.839], [4.878, 8.536, 10.476], [12.163, 4.024, 1.863], [0.798, 3.587, 5.544], [4.417, 1.422, 9.694], [8.918, 13.859, 11.99], [1.514, 9.667, 11.627], [2.691, 5.589, 9.315], [3.084, 13.991, 4.896], [9.892, 11.031, 2.78], [12.059, 11.694, 11.716], [0.146, 9.31, 0.362], [7.402, 1.4, 1.131], [5.474, 7.615, 6.791], [2.937, 9.737, 9.816], [4.202, 4.83, 10.984], [0.955, 12.598, 12.446], [4.993, 8.681, 1.651], [2.363, 6.289, 3.199], [9.369, 13.082, 1.779], [3.107, 3.343, 12.343], [12.773, 11.362, 9.513], [0.867, 0.379, 13.332], [1.314, 11.898, 7.734], [14.117, 2.412, 9.301], [7.643, 6.567, 11.827], [9.511, 11.639, 8.063], [9.331, 3.19, 7.284], [13.297, 4.51, 6.713], [2.949, 6.759, 13.726], [12.548, 12.591, 0.563]]}}, "structure_relaxed_by_dft": {"cubic_cell_side_angstrom": 14.374, "positions_angstrom": {"Ge": [[8.287, 1.481, 3.363], [7.369, 5.962, 0.9], [3.02, 11.879, 6.143], [11.197, 2.348, 11.424], [6.457, 8.025, 3.378], [5.22, 9.767, 5.839], [3.964, 6.555, 1.409], [6.82, 12.933, 12.753], [5.418, 0.141, 0.973], [0.654, 13.974, 4.493], [1.697, 0.024, 1.144], [12.291, 8.904, 8.776], [11.572, 10.48, 1.178], [0.288, 11.617, 0.049], [9.506, 5.159, 12.52], [8.31, 14.374, 6.378]], "S": [[5.496, 4.93, 1.635], [2.243, 3.123, 7.058], [12.281, 12.387, 4.902], [6.962, 9.906, 4.418], [8.637, 3.696, 3.814], [9.016, 12.293, 5.934], [7.052, 7.469, 13.63], [10.962, 0.755, 9.878], [6.845, 0.487, 4.745], [10.014, 1.509, 6.279], [8.32, 7.123, 2.58], [9.098, 8.057, 8.206], [5.725, 9.816, 11.938], [14.208, 11.873, 4.388], [10.449, 7.926, 9.729], [1.891, 12.215, 1.509], [5.458, 1.172, 7.74], [3.451, 4.744, 7.376], [12.43, 5.975, 5.248], [5.273, 6.67, 4.785], [12.502, 13.284, 6.707], [9.426, 3.62, 10.916], [11.206, 7.159, 0.235], [11.953, 9.228, 6.568], [14.203, 4.153, 2.569], [13.286, 9.336, 2.062], [5.251, 0.085, 13.102]], "Se": [[1.818, 4.683, 13.609], [13.45, 7.914, 5.624], [0.033, 0.884, 2.603], [10.399, 0.424, 3.111], [3.055, 9.881, 4.848], [9.633, 11.599, 11.562], [13.381, 3.351, 11.215], [11.694, 6.128, 12.735], [11.144, 1.446, 13.642], [13.111, 0.169, 9.772], [7.978, 9.933, 8.591], [7.108, 11.464, 0.261], [12.955, 2.744, 14.358], [0.305, 7.56, 11.138], [5.429, 12.267, 1.71], [8.89, 4.275, 0.265], [3.348, 13.822, 10.161], [0.32, 6.336, 2.188], [10.378, 9.124, 13.97], [7.305, 0.132, 8.521], [7.598, 4.023, 5.679], [14.218, 7.477, 8.862], [1.537, 13.929, 8.612], [13.645, 0.755, 6.101], [3.57, 1.362, 1.774], [5.183, 11.708, 7.167], [6.216, 11.698, 10.812], [5.014, 8.529, 10.335], [12.159, 4.007, 1.887], [0.765, 3.657, 5.522], [4.35, 1.494, 9.571], [8.873, 13.86, 12.017], [1.558, 9.586, 11.402], [2.803, 5.688, 9.265], [3.001, 13.884, 4.881], [9.954, 11.031, 2.83], [11.991, 11.54, 11.68], [0.168, 9.232, 0.229], [7.398, 1.407, 1.128], [5.597, 7.598, 6.772], [3.056, 9.716, 9.654], [4.32, 4.924, 10.925], [1.089, 12.55, 12.378], [5.002, 8.677, 1.62], [2.392, 6.323, 3.227], [9.317, 13.062, 1.842], [3.334, 3.339, 12.274], [12.699, 11.18, 9.468], [0.876, 0.36, 13.288], [1.294, 11.769, 7.781], [13.888, 2.3, 9.146], [7.623, 6.402, 11.781], [9.53, 11.62, 7.981], [9.215, 3.248, 7.292], [13.106, 4.427, 6.629], [2.911, 6.715, 13.666], [12.502, 12.549, 0.448]]}}, "run_times": ["melt and quench on a learned NEP in LAMMPS, and an anneal on PET-MAD-S 1.6, 6 runs (100 atoms): 920 to 1,473 s each on 4 vCPUs (AMD EPYC, Intel Xeon).", "r²SCAN+rVV10 relaxation in VASP, 6 runs (100 atoms): 378 to 858 s each on 16 vCPUs (AMD EPYC, Intel Xeon).", "r²SCAN response to a field in VASP, 4 runs (100 atoms): 1,060 to 3,981 s each on 16 vCPUs (AMD EPYC, Intel Xeon).", "r²SCAN+rVV10 force constants in VASP, 4 runs (100 atoms): 599 to 1,045 s each on 16 vCPUs (AMD EPYC, Intel Xeon).", "r²SCAN+rVV10 elastic constants in VASP, 6 runs (100 atoms): 863 to 1,765 s each on 16 vCPUs (AMD EPYC, Intel Xeon).", "HSE06 levels in VASP, 4 runs (100 atoms): 196 to 290 s each on 16 vCPUs (AMD EPYC).", "r²SCAN optical spectrum in VASP, 4 runs (100 atoms): 546 to 832 s each on 16 vCPUs (AMD EPYC, Intel Xeon)."]}